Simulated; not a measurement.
{"material": "amorphous SiO₂/largely crystalline HfO₂ with an oxide layer of 75% Lu and 25% Ca", "family": "dipole layers between amorphous silica and largely crystalline hafnia", "design": {"dopant": "Ca", "codopant": "Lu", "share": 75}, "added_cations_1e14_per_cm2": {"Ca": 1.81, "Lu": 5.44}, "method": "Learned potentials made this structure. NEP89 quenched the two films, and PET-MAD relaxed them, and then, with every mass set to 25 u, melted the middle of the stack at 5000 K, held it at 3200 K for 4.5 ps, cooled it to 1400 K in 9 ps and then to 100 K, and relaxed it. r²SCAN at 500 eV (PAW, Γ point, dipole correction) then relaxed it for up to 12 steps, towards 0.12 eV/Å. Atoms tagged 0 stayed where the potentials put them, and those tagged 2 moved as one body. The undoped stacks' and crystalline oxides' values were calculated beforehand in the DFT code, with the same PAW files. A threshold shift is the vacuum step of a blank, which is the same stack with a layer of HfO₂, less this stack's.", "check_against_measurements": "This method missed its check: for six elements, differences between mean shifts were 0.32 V off, where 0.25 was allowed and predicting no change gives 0.44. That supports a large change's direction, and not its size. The other quantities are unchecked. No measured shift was compared for Ca. No measured shift was compared for Lu.", "limits": "There is no silicon channel, gate metal or fixed charge, and the layer was put at the interface by hand. The potentials have no explicit long-range electrostatics. PET-MAD's energies favour large dipoles more than r²SCAN's do, so it probably exaggerates differences between layers. The slab's free faces can set its gap. The melt's height is fixed by an assumed volume for each oxide, which the added thickness mostly repeats.", "note": "This is one small glass. Its step scatters from glass to glass by 0.6 to 1.2 V, depending on the layer, so only the mean of many is a prediction. A state's shares are as the DFT code divides it among the atoms, and another division would give other shares.", "zero_of_the_shifts": "The blank only adds HfO₂ to HfO₂, which should shift nothing, yet its vacuum step lies 0.26 ± 0.05 V from that of the stack with no layer, for an unknown cause. So the zero of these shifts is unsure by about that much, and those from the blank were mostly more negative than the measured ones.", "threshold_shift_of_all_cells_V": {"mean": -0.442, "standard_error": 0.078, "cells": 128, "mean_from_the_stack_with_no_layer": -0.178}, "r2SCAN": {"vacuum_step_hafnia_less_silica_eV": -1.524, "slab_gap_eV": 3.972, "highest_filled_state_shares": {"O": 0.91, "Si": 0.02, "Hf": 0.01, "Ca": 0.01, "Lu": 0.05}, "lowest_empty_state_shares": {"O": 0.38, "Si": 0.0, "Hf": 0.61, "Ca": 0.0, "Lu": 0.0}, "threshold_shift_V": -0.862, "largest_force_left_eV_per_angstrom": 0.11, "dopants": {"Ca": {"effective_coordination_number": 3.78, "oxygen_bond_angstrom": 2.271, "share_of_its_oxygens_on_Si": 0.56, "share_of_its_oxygens_on_Hf": 0.67}, "Lu": {"effective_coordination_number": 5.22, "oxygen_bond_angstrom": 2.217, "share_of_its_oxygens_on_Si": 0.43, "share_of_its_oxygens_on_Hf": 0.64}}, "Si_O_Si_bridges": 40, "oxygens_on_one_Si": 16, "O_O_bonds": 0}, "structure_from_the_learned_potentials": {"cell_angstrom": [10.5, 10.5, 29.0], "elements": "O Si Si Si O O O Si O O O Si Si O Si O Si Si Si O Si O O Si O O O Si Si O O O O O Si O O Si O O Si O O O O Si O O Si O O O O Si O Si O O O Si Si O O Si O O O O O O O O Hf O O Hf O O O O Hf O O Hf Hf O Hf O O O Hf O Hf O O O O O Hf O Hf O O O Hf O O Hf O O Hf Hf O O Hf O O O O Hf Hf O O O O Hf O Hf O O Hf O O O Hf O O O Hf O Hf O O Hf O Ca Lu O Lu O Lu Lu O O O Lu O Ca O O Lu O O", "tags": "1110001111100100011011100101100111000101100000110010101100000111001000012121221112122112221111122121211122121111212222112211112222121122222211211111111111111111111", "positions_angstrom": [[0.636, 4.147, 14.697], [1.503, 5.459, 14.673], [6.44, 7.229, 9.172], [1.159, 3.825, 5.985], [6.919, 7.622, 6.001], [6.469, 1.469, 6.222], [10.145, 4.043, 9.872], [9.271, 3.49, 11.188], [0.967, 9.472, 13.763], [7.001, 0.085, 10.938], [4.393, 9.842, 11.406], [8.874, 3.632, 6.31], [10.361, 4.846, 8.486], [4.035, 7.553, 13.99], [3.841, 4.795, 5.789], [1.033, 4.197, 7.572], [7.846, 0.888, 6.899], [8.194, 0.89, 10.029], [3.51, 0.067, 10.157], [4.77, 3.497, 5.39], [5.201, 5.044, 10.894], [9.767, 0.54, 10.191], [2.082, 7.591, 12.204], [8.081, 8.376, 6.884], [1.217, 0.791, 8.222], [10.144, 2.546, 12.141], [1.856, 8.238, 7.402], [5.898, 5.264, 18.601], [0.588, 10.431, 9.452], [8.982, 2.022, 6.604], [10.392, 9.069, 8.854], [6.525, 5.954, 10.234], [5.703, 3.927, 11.908], [4.332, 6.214, 11.633], [2.26, 1.358, 7.119], [3.602, 4.779, 7.388], [3.718, 9.927, 8.612], [5.934, 9.31, 11.334], [2.317, 4.683, 5.196], [7.993, 2.397, 10.633], [0.426, 10.253, 15.106], [7.567, 8.204, 8.444], [1.594, 2.268, 5.97], [10.159, 4.002, 5.359], [4.715, 6.122, 5.467], [6.066, 3.047, 6.273], [0.809, 6.956, 14.358], [4.158, 1.524, 10.407], [0.318, 7.854, 7.878], [0.245, 6.421, 8.652], [1.893, 10.314, 10.44], [8.157, 9.908, 6.343], [9.402, 0.3, 14.901], [4.162, 3.597, 8.33], [6.374, 8.554, 12.67], [3.317, 6.69, 12.802], [7.372, 3.883, 5.749], [3.384, 2.216, 7.931], [7.768, 0.681, 8.485], [3.17, 9.232, 7.236], [5.41, 7.195, 6.477], [4.265, 4.309, 9.777], [8.615, 4.704, 11.939], [0.725, 8.001, 13.048], [5.585, 6.609, 7.992], [2.811, 0.039, 6.342], [0.627, 9.105, 16.273], [9.612, 7.793, 6.757], [8.996, 4.578, 7.633], [4.389, 8.449, 6.545], [5.712, 3.369, 7.845], [2.066, 5.8, 16.167], [4.213, 0.105, 23.375], [9.832, 7.881, 12.337], [5.686, 0.106, 21.99], [3.29, 0.073, 19.678], [2.921, 8.862, 23.747], [8.206, 7.104, 21.796], [9.866, 0.205, 18.118], [9.649, 8.97, 19.978], [0.57, 1.841, 18.445], [8.209, 3.605, 21.797], [6.92, 9.334, 15.594], [4.214, 3.605, 23.378], [6.798, 5.358, 22.281], [7.066, 0.126, 18.123], [5.848, 1.827, 18.44], [5.681, 7.106, 21.988], [0.114, 1.855, 23.798], [0.114, 8.856, 23.8], [8.402, 0.12, 19.689], [9.543, 5.365, 19.624], [8.596, 3.584, 19.727], [7.086, 1.813, 20.206], [6.618, 5.209, 17.155], [2.96, 0.106, 21.789], [5.361, 8.854, 23.803], [4.893, 6.52, 18.825], [9.466, 3.605, 23.378], [6.964, 5.285, 19.906], [1.547, 5.36, 22.276], [1.777, 1.881, 20.151], [7.458, 7.651, 17.991], [4.346, 1.798, 19.915], [1.551, 1.857, 22.275], [0.43, 7.108, 21.985], [5.892, 0.665, 13.707], [6.801, 1.855, 22.283], [2.177, 7.649, 18.017], [2.288, 2.957, 17.877], [5.298, 9.188, 14.475], [8.556, 7.259, 19.616], [5.686, 3.606, 21.991], [9.405, 5.709, 16.319], [1.55, 8.858, 22.273], [0.435, 0.107, 21.984], [0.112, 5.357, 23.8], [5.359, 5.357, 23.804], [2.211, 5.332, 19.854], [3.14, 3.453, 19.62], [9.463, 7.106, 23.377], [8.212, 0.099, 21.797], [7.565, 2.992, 18.092], [9.674, 1.913, 19.958], [4.531, 0.179, 18.011], [0.602, 9.06, 18.464], [2.958, 3.608, 21.794], [9.468, 0.103, 23.377], [8.172, 5.358, 23.751], [8.174, 1.858, 23.752], [3.191, 7.219, 19.659], [2.918, 5.362, 23.747], [4.41, 8.865, 19.704], [4.975, 3.907, 18.775], [6.799, 8.856, 22.281], [2.954, 7.115, 21.791], [0.433, 3.608, 21.985], [2.922, 1.858, 23.746], [4.21, 7.108, 23.376], [5.362, 1.855, 23.804], [5.824, 8.844, 18.121], [4.78, 8.196, 16.556], [8.172, 8.855, 23.754], [8.256, 4.17, 16.569], [2.688, 5.375, 13.541], [8.813, 7.912, 16.198], [0.536, 5.509, 17.77], [10.009, 3.497, 17.788], [2.755, 7.955, 15.921], [5.472, 1.93, 16.435], [5.703, 1.865, 11.837], [3.34, 1.139, 16.388], [10.054, 7.394, 18.128], [5.797, 8.359, 10.072], [8.288, 2.887, 15.075], [10.213, 2.414, 14.172], [1.245, 1.156, 15.387], [8.051, 6.713, 12.081], [7.095, 8.898, 20.164], [1.853, 8.927, 20.159], [7.222, 0.97, 15.392], [1.971, 0.226, 18.1], [3.588, 9.997, 15.17]]}, "structure_after_r2SCAN": {"cell_angstrom": [10.5, 10.5, 29.0], "elements": "O Si Si Si O O O Si O O O Si Si O Si O Si Si Si O Si O O Si O O O Si Si O O O O O Si O O Si O O Si O O O O Si O O Si O O O O Si O Si O O O Si Si O O Si O O O O O O O O Hf O O Hf O O O O Hf O O Hf Hf O Hf O O O Hf O Hf O O O O O Hf O Hf O O O Hf O O Hf O O Hf Hf O O Hf O O O O Hf Hf O O O O Hf O Hf O O Hf O O O Hf O O O Hf O Hf O O Hf O Ca Lu O Lu O Lu Lu O O O Lu O Ca O O Lu O O", "tags": "1110001111100100011011100101100111000101100000110010101100000111001000012121221112122112221111122121211122121111212222112211112222121122222211211111111111111111111", "positions_angstrom": [[0.549, 4.442, 14.444], [1.46, 5.72, 14.394], [6.449, 7.241, 9.159], [1.159, 3.825, 5.985], [6.919, 7.622, 6.001], [6.469, 1.469, 6.222], [10.133, 4.08, 9.866], [9.273, 3.483, 11.135], [0.892, 9.69, 13.392], [6.999, 0.113, 10.896], [4.39, 9.82, 11.385], [8.874, 3.632, 6.31], [10.361, 4.846, 8.486], [3.905, 7.814, 13.714], [3.841, 4.795, 5.789], [1.033, 4.197, 7.572], [7.846, 0.888, 6.899], [8.2, 0.894, 10.016], [3.506, 0.062, 10.152], [4.77, 3.497, 5.39], [5.197, 5.124, 10.855], [9.761, 0.546, 10.172], [2.024, 7.747, 11.86], [8.081, 8.376, 6.884], [1.217, 0.791, 8.222], [10.214, 2.497, 11.957], [1.856, 8.238, 7.402], [5.899, 5.707, 18.179], [0.587, 10.433, 9.448], [8.982, 2.022, 6.604], [10.392, 9.069, 8.854], [6.57, 5.961, 10.21], [5.691, 4.069, 11.934], [4.318, 6.363, 11.441], [2.26, 1.358, 7.119], [3.602, 4.779, 7.388], [3.718, 9.927, 8.612], [5.951, 9.345, 11.296], [2.317, 4.683, 5.196], [7.975, 2.425, 10.588], [0.389, 10.515, 14.723], [7.567, 8.204, 8.444], [1.594, 2.268, 5.97], [10.159, 4.002, 5.359], [4.715, 6.122, 5.467], [6.066, 3.047, 6.273], [0.791, 7.216, 14.047], [4.158, 1.52, 10.377], [0.318, 7.854, 7.878], [0.245, 6.421, 8.652], [1.889, 10.326, 10.437], [8.157, 9.908, 6.343], [9.336, 0.5, 14.612], [4.162, 3.597, 8.33], [6.418, 8.621, 12.646], [3.253, 6.894, 12.537], [7.372, 3.883, 5.749], [3.384, 2.216, 7.931], [7.768, 0.681, 8.485], [3.17, 9.232, 7.236], [5.41, 7.195, 6.477], [4.286, 4.305, 9.776], [8.66, 4.643, 12.011], [0.679, 8.201, 12.703], [5.585, 6.609, 7.992], [2.811, 0.039, 6.342], [0.625, 9.422, 15.92], [9.612, 7.793, 6.757], [8.996, 4.578, 7.633], [4.389, 8.449, 6.545], [5.712, 3.369, 7.845], [2.04, 6.107, 15.861], [4.225, 0.574, 22.963], [9.776, 8.011, 12.013], [5.698, 0.576, 21.578], [3.303, 0.499, 19.271], [2.933, 9.332, 23.335], [8.218, 7.574, 21.384], [9.868, 0.649, 17.719], [9.641, 9.435, 19.6], [0.562, 2.279, 18.056], [8.221, 4.075, 21.385], [6.782, 9.645, 15.538], [4.225, 4.075, 22.966], [6.809, 5.828, 21.87], [7.101, 0.655, 17.66], [5.811, 2.313, 18.066], [5.692, 7.576, 21.576], [0.126, 2.324, 23.386], [0.126, 9.326, 23.389], [8.398, 0.591, 19.275], [9.551, 5.83, 19.273], [8.603, 4.043, 19.333], [7.08, 2.263, 19.802], [6.588, 5.639, 16.72], [2.972, 0.576, 21.378], [5.373, 9.324, 23.391], [4.873, 6.93, 18.438], [9.477, 4.075, 22.966], [6.97, 5.741, 19.481], [1.559, 5.829, 21.864], [1.765, 2.354, 19.745], [7.421, 8.028, 17.626], [4.326, 2.245, 19.522], [1.562, 2.327, 21.863], [0.441, 7.578, 21.573], [5.894, 0.84, 13.539], [6.812, 2.325, 21.871], [2.091, 8.0, 17.668], [2.3, 3.345, 17.462], [5.209, 9.412, 14.296], [8.537, 7.711, 19.232], [5.697, 4.076, 21.579], [9.359, 6.136, 15.935], [1.562, 9.328, 21.862], [0.446, 0.577, 21.572], [0.124, 5.826, 23.389], [5.371, 5.826, 23.392], [2.189, 5.766, 19.467], [3.128, 3.902, 19.199], [9.475, 7.576, 22.966], [8.223, 0.569, 21.386], [7.533, 3.485, 17.73], [9.67, 2.357, 19.565], [4.544, 0.623, 17.614], [0.583, 9.495, 18.104], [2.97, 4.077, 21.382], [9.48, 0.573, 22.965], [8.184, 5.828, 23.34], [8.186, 2.328, 23.341], [3.204, 7.655, 19.26], [2.93, 5.831, 23.335], [4.407, 9.298, 19.259], [4.974, 4.352, 18.384], [6.811, 9.326, 21.869], [2.966, 7.585, 21.38], [0.445, 4.078, 21.574], [2.934, 2.328, 23.334], [4.222, 7.577, 22.964], [5.374, 2.325, 23.392], [5.854, 9.295, 17.646], [4.658, 8.528, 16.216], [8.184, 9.325, 23.342], [8.228, 4.582, 16.176], [2.632, 5.571, 13.265], [8.774, 8.316, 15.838], [0.497, 5.974, 17.45], [9.988, 3.945, 17.436], [2.619, 8.276, 15.569], [5.424, 2.381, 16.066], [5.737, 1.994, 11.716], [3.319, 1.535, 16.001], [9.997, 7.852, 17.752], [5.807, 8.368, 10.057], [8.234, 3.15, 14.827], [10.157, 2.674, 13.972], [1.197, 1.424, 15.0], [8.079, 6.683, 12.047], [7.084, 9.399, 19.727], [1.864, 9.385, 19.76], [7.179, 1.266, 15.243], [1.966, 0.64, 17.709], [3.508, 10.332, 14.835]]}, "run_times": ["melt and quench of 2 cells with the learned potential PET-MAD, 64 runs (163 atoms): 2,431 to 6,362 s each on 4 vCPUs (AMD EPYC, Intel Xeon).", "r²SCAN relaxation, 128 runs (163 atoms): 152 to 1,458 s each on 16 vCPUs (AMD EPYC, Intel Xeon).", "HSE06 single point, 4 runs (163 atoms): 861 to 1,273 s each on 16 vCPUs (AMD EPYC, Intel Xeon)."]}